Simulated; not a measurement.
{"formula": "BaIn2Sb", "space_group": "P4mm", "property": "Mössbauer parameters", "of": {"nucleus": "121Sb"}, "method": {"name": "r²SCAN+rVV10", "program": "dft", "known_error": "In our tests its isomer shifts missed 16 measured ones by 0.5 mm/s on average, and its quadrupole couplings missed 83 measured ones of various elements, three of them Sb's, by 10% in the median."}, "notes": ["The parameters are for atoms at rest. Velocities are for the γ ray of 37.13 keV. The coupling is eQVzz, for the ground level's tabulated quadrupole moment Q of −543 mb (Stone, IAEA, INDC(NDS)-0833, 2021).", "The isomer shift is against InSb, from the density at the nucleus by a straight line that is fitted to the measured shifts of 16 sites. In our tests that line put InSb itself at +0.47 mm/s, and not at zero. How well it ranks similar crystals hasn't been tested.", "Spin–orbit coupling is left out, which can move the gradients at and beside In and Sb. In our tests it moved some heavy elements' by next to nothing, and Bi's in Bi₂Se₃ by over half."], "structure": {"cell": {"a": 4.564, "c": 6.369}, "sites": [["Ba", "1a", 0, 0, 0], ["In", "2c", 0.5, 0, 0.4528], ["Sb", "1b", 0.5, 0.5, 0.7848]], "relaxed_in": "r²SCAN+rVV10", "starting_structure": "a calculated one from the Alexandria database"}, "values": {"sites": {"Sb": {"isomer_shift_mm_per_s": 0.04, "quadrupole_coupling_mm_per_s": -1.97, "Vzz_1e21_V_per_m2": 4.5, "asymmetry": 0, "Vzz_axis": "along c"}}}, "ground_state": {"method": "r²SCAN+rVV10", "program": "dft", "energy_above_hull_meV_per_atom": 77, "magnetic_order": "none"}, "notes_on_the_results": {"notes": ["By Löwdin's projections, Sb's valence shell holds 1.52 s and 3.58 p electrons, of which the p orbital along the axis of Vzz holds 1.17 electrons, and the two across it 1.21 each on average. These counts move charge from anions to cations, so they compare only between sites with like neighbours, and to about 0.03 electron. In our tests an imbalance of under 0.2 electron followed the gradient poorly. In a few test crystals an s electron was worth about −19 mm/s of shift, and a p electron +1."]}, "run_times": {"this_property": ["r²SCAN+rVV10 single point with electric field gradients, 2 runs (4 atoms): 14 s (2,916 k-points) and 20 s (7,776 k-points) on 16 vCPUs (AMD EPYC).", "r²SCAN+rVV10 single point (4 atoms, 1,694 k-points): 28 s on 4 vCPUs (AMD EPYC).", "Together these used 11 vCPU-minutes."]}}